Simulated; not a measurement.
{"formula": "C16H14N4O5", "space_group": "P-1", "property": "spin–orbit splittings at the band edges", "method": {"name": "r²SCAN with spin–orbit coupling", "program": "dft", "known_error": "In our tests on 11 semiconductors with no atom heavier than tellurium, r²SCAN's split-off energies were typically 5% under the measured ones (in Carrier and Wei, arXiv:cond-mat/0403409), while its gaps are usually too narrow, and its spin splittings have had only one test against measurement (Sakano et al., arXiv:1205.3005)."}, "notes": ["The bands, and so the gap, were made self-consistent with spin–orbit coupling, with no atom moved.", "The crystal has an inversion, which with time reversal keeps every level twofold, so no band's spins are split.", "Coordinates of k are in the reciprocal axes of the conventional cell.", "The remaining notes are on the crystal's structure and ground state.", "In a crystal of molecules, the gap in r²SCAN+rVV10 was typically 35 to 45% narrower than by G₀W₀ in our tests."], "values": {"r²SCAN_gap_without_the_coupling_eV": 2.74, "r²SCAN_gap_with_the_coupling_eV": 2.74, "valence_top_at": "zone-boundary point k = (0.5, 0.5, 0.5)", "conduction_bottom_at": "zone-boundary point k = (0.5, 0, 0.5)", "valence_spin_splitting_meV": 0, "valence_spin_splitting_coefficient_α_eV_Å": 0, "conduction_spin_splitting_meV": 0, "conduction_spin_splitting_coefficient_α_eV_Å": 0}, "structure": {"cell": {"a": 4.879, "b": 10.746, "c": 14.354, "alpha": 82.58, "beta": 83.68, "gamma": 79.22}, "sites": [["C", "2i", 0.0238, 0.3225, 0.4546], ["C", "2i", 0.0201, 0.2602, 0.968], ["C", "2i", 0.0615, 0.0868, 0.7089], ["C", "2i", 0.0556, 0.3694, 0.9053], ["C", "2i", 0.0854, 0.1793, 0.6296], ["C", "2i", 0.0881, 0.8497, 0.4345], ["C", "2i", 0.1202, 0.7786, 0.5234], ["C", "2i", 0.1948, 0.3526, 0.518], ["C", "2i", 0.2281, 0.2821, 0.6049], ["C", "2i", 0.2216, 0.1517, 0.9586], ["C", "2i", 0.2257, 0.7345, 0.9627], ["C", "2i", 0.2475, 0.4931, 0.7882], ["C", "2i", 0.29, 0.3693, 0.8378], ["C", "2i", 0.3025, 0.8135, 0.587], ["C", "2i", 0.4536, 0.1507, 0.8913], ["C", "2i", 0.4917, 0.2589, 0.8315], ["H", "2i", -0.0041, 0.6213, 0.6134], ["H", "2i", 0.1602, 0.0732, 0.7741], ["H", "2i", 0.1954, 0.0653, 1.0039], ["H", "2i", 0.1886, 0.2787, 0.2079], ["H", "2i", 0.2306, 0.1293, 0.2479], ["H", "2i", 0.3038, 0.4323, 0.4975], ["H", "2i", 0.2879, 0.4778, 0.0724], ["H", "2i", 0.3631, 0.3054, 0.6526], ["H", "2i", 0.3385, 0.9967, 0.4163], ["H", "2i", 0.3763, 0.5345, 0.731], ["H", "2i", 0.3269, 0.7425, 0.2196], ["H", "2i", 0.4129, 0.8246, 0.8604], ["H", "2i", 0.3959, 0.9366, 0.1146], ["H", "2i", 0.4615, 0.7689, 0.7052], ["O", "2i", 0.2386, 0.8402, 0.9047], ["O", "2i", 0.3262, 0.7399, 0.668], ["O", "2i", 0.3295, 0.2011, 0.2226], ["O", "2i", 0.4039, 0.6381, 0.9599], ["O", "2i", 0.4229, 0.9045, 0.5648], ["N", "2i", 0.0116, 0.5615, 0.8215], ["N", "2i", 0.1028, 0.5135, 0.1074], ["N", "2i", 0.1112, 0.9888, 0.3052], ["N", "2i", 0.2006, 0.9503, 0.392]], "relaxed_in": "r²SCAN+rVV10", "starting_structure": "a measured one from the Crystallography Open Database"}, "ground_state": {"method": "r²SCAN+rVV10", "program": "dft", "energy_above_hull_meV_per_atom": 207, "magnetic_order": "none"}, "notes_on_the_results": {"notes": ["Without the coupling, neither edge is a threefold level that lies clear of the other bands, so no split-off energy is given.", "The remaining notes are on the crystal's structure and ground state.", "Its volume ends 5% smaller than in the measured structure from which it began. The calculation leaves out thermal and zero-point expansion."]}, "run_times": {"this_property": ["r²SCAN single point, 2 runs (78 atoms): 14 s (16 k-points) and 78 s (64 k-points) on 16 vCPUs (Intel Xeon).", "r²SCAN single point with band energies, 2 runs (78 atoms, 16 k-points): 26 s (bands at 56 k-points) and 84 s (bands at 67 k-points) on 16 vCPUs.", "r²SCAN+SOC single point with band energies (78 atoms, 16 k-points, with a search for the band edges over many further k-points): 31 s on 16 vCPUs (AMD EPYC).", "Together these used 62 vCPU-minutes."]}}